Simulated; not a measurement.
{"formula": "TlLaI", "space_group": "P-3m1", "property": "band gap", "method": {"name": "HSE06, without phonons or spin–orbit coupling, but for the values that name the coupling", "program": "dft", "known_error": "In our tests on 27 semiconductors to which it gave under 1 eV, HSE06 missed the measured gap by 0.2 eV on average."}, "notes": ["The change that spin–orbit coupling makes to the gap is from HSE06 made self-consistent with it.", "In our tests on five halides of Tl or Pb, HSE06's gap with the coupling was 0.4 to 1.0 eV narrower than the measured one."], "structure": {"cell": {"a": 4.709, "c": 11.516}, "sites": [["Tl", "2d", "1/3", "2/3", 0.0482], ["La", "2c", 0, 0, 0.1919], ["I", "2d", "1/3", "2/3", 0.6414]], "relaxed_in": "r²SCAN+rVV10", "starting_structure": "a calculated one from the Alexandria database"}, "values": {"band_gap_eV": 0.52, "gap_type": "indirect", "valence_top_at": "A", "conduction_bottom_at": "M", "least_direct_gap_eV": 1.2, "least_direct_gap_at": "A", "band_gap_with_spin_orbit_eV": 0.39, "least_direct_gap_with_spin_orbit_eV": 0.77}, "ground_state": {"method": "r²SCAN+rVV10", "program": "dft", "energy_above_hull_meV_per_atom": 0, "band_gap_eV": 0.45, "band_gap_with_spin_orbit_eV": 0.35, "magnetic_order": "none"}, "notes_on_the_results": {"notes": ["The coupling changes the ground state's gap by at most a third, and on average narrows its direct gaps by under a third of the least one, so the bands are taken not to be inverted by it."]}, "run_times": {"this_property": ["HSE06 single point (6 atoms, 72 k-points): 18 s on 16 vCPUs (Intel Xeon).", "HSE06+SOC single point (6 atoms, 72 k-points): 92 s on 16 vCPUs (Intel Xeon).", "Together these used 29 vCPU-minutes."]}}